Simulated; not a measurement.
{"formula": "LuAlO3", "space_group": "Pnma", "property": "dielectric response", "method": {"name": "r²SCAN perturbation theory, at 0 K", "program": "our DFT code", "known_error": "In our tests against measurements, in r²SCAN, electronic permittivities of main-group and closed-shell compounds were typically 4% too high (65 crystals), and static ones under 20 were 4% off (85, mostly measured at room temperature)."}, "notes": ["The indices and the reflectance, at normal incidence, hold well below the gap and above the vibrations, and the polarisability is by Clausius and Mossotti's relation. A single permittivity is a mean over directions, and the single index and the reflectance follow from the mean electronic permittivity. The principal indices are listed lowest first, and the birefringence is their spread.", "Tensors have x along a and y in the plane of a and b, and a Born tensor is that of the atom at its site's listed position, with a row for each direction of the field. An element's sites are numbered in the structure's order.", "The listed frequencies are harmonic, at Γ and transverse, with each degenerate set given once. Stability away from Γ wasn't calculated.", "The remaining notes are on the crystal's structure and ground state.", "The gap in r²SCAN is typically 20 to 30% too narrow, by our tests."], "caution": "The crystal's structure or ground state is in some doubt; see the notes after the results.", "values": {"static_permittivity": 15.6, "electronic_permittivity": 3.82, "ionic_permittivity": 11.8, "refractive_index": 1.96, "principal_refractive_indices": [1.936, 1.958, 1.972], "birefringence": 0.036, "reflectance_below_the_gap": 0.105, "electronic_polarisability_Å3_per_formula_unit": 5.74, "static_permittivity_tensor": [[14.4, 0, 0], [0, 15.8, 0], [0, 0, 16.7]], "electronic_permittivity_tensor": [[3.83, 0, 0], [0, 3.75, 0], [0, 0, 3.89]], "born_charges_e": [{"site": "Lu", "mean": 3.76, "tensor": [[3.79, 0, -0.03], [0, 3.59, 0], [0.17, 0, 3.91]]}, {"site": "Al", "mean": 3.0, "tensor": [[3.03, -0.08, 0.2], [-0.01, 2.99, 0.15], [0.02, -0.03, 2.97]]}, {"site": "O1", "mean": -2.26, "tensor": [[-2.11, 0, -0.27], [0, -2.26, 0], [-0.36, 0, -2.4]]}, {"site": "O2", "mean": -2.25, "tensor": [[-2.35, 0.07, 0.03], [0.08, -2.16, -0.13], [0, -0.17, -2.24]]}], "infrared_active_frequencies_cm-1": [122, 133, 202, 214, 242, 268, 348, 381, 388, 397, 432, 437, 443, 449, 450, 487, 498, 511, 555, 588, 602, 631, 649, 661, 683], "permittivity_that_each_adds": [0.07, 0.05, 2.55, 2.53, 1.57, 0.0, 0.22, 0.13, 0.06, 0.24, 0.13, 0.66, 0.88, 0.94, 0.65, 0.32, 0.54, 0.05, 0.05, 0.03, 0.01, 0.03, 0.09, 0.03, 0.0], "other_optical_frequencies_cm-1": [97, 116, 117, 136, 144, 162, 165, 236, 291, 295, 334, 349, 366, 367, 392, 398, 420, 441, 451, 464, 468, 468, 487, 546, 562, 567, 600, 606, 633, 673, 698, 728], "highest_polar_longitudinal_frequency_cm-1": 758}, "measured": ["Measured: refractive index 1.94 (single crystal, at 365 nm, Ce-activated).", "Measured: refractive index 1.94 (298 K, Ce-activated).", "Measured on LuAlO3 (orthorhombic, Pnma): static permittivity 12 (film, accumulation capacitance)."], "structure": {"cell": {"a": 5.33, "b": 7.307, "c": 5.094}, "sites": [["Lu", "4c", 0.0632, 0.25, 0.484], ["Al", "4a", 0, 0, 0], ["O", "4c", 0.471, 0.25, 0.5971], ["O", "8d", 0.2008, 0.5503, 0.6992]], "relaxed_in": "r²SCAN", "starting_structure": "a calculated one from the Materials Project"}, "ground_state": {"method": "r²SCAN", "program": "our DFT code", "energy_above_hull_meV_per_atom": 8, "magnetic_order": "none"}, "notes_on_the_results": {"notes": ["Of the 11.8 that the ions add to the mean permittivity, 2.55 comes from the vibration at 202 cm⁻¹ (kinetic energy 59% O, 26% Lu and 15% Al), 2.53 from that at 214 cm⁻¹ (54% O, 28% Lu and 19% Al) and 1.57 from that at 242 cm⁻¹ (46% O, 30% Lu and 23% Al). The polar vibrations' mean frequency, weighted by what each adds and taken over inverse squares, is 261 cm⁻¹.", "The lowest optical vibration's kinetic energy is 94% Lu, and the highest one's 100% O.", "The structure's symmetry forbids piezoelectricity.", "The remaining notes are on the crystal's structure and ground state.", "Only estimates put some other structures of this formula higher, so one may still be lower. They rest partly on a stored DFT result in VASP's r²SCAN+rVV10, shifted by a fit to the scale of our DFT code's r²SCAN, and partly on structures that a learned potential relaxed, and DFT didn't."]}, "run_times": {"this_property": ["Our DFT code, r²SCAN DFPT Γ-point phonons, permittivity and Born charges with their ground state (20 atoms, 54 k-points, 96-point k-mesh for the field's response in a reduced basis): 3.6 min on 16 vCPUs (AMD EPYC)."]}}